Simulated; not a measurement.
{"formula": "Zn2SiTe4", "space_group": "I-42m", "property": "lattice thermal conductivity", "of": {"temperature_K": 600}, "method": {"name": "the phonons' Boltzmann equation with three-phonon, four-phonon and isotope scattering, and wave-like tunnelling between branches, on forces from r²SCAN+rVV10", "program": "The DFT code, phono3py 4.13 and FourPhonon 1.3, with our own scripts for the force constants", "known_error": "In our test of r²SCAN near 300 K on 44 crystals that are bonded in three dimensions, it lay typically 13% above single crystals' measured values and 50% above polycrystals', and one in ten was off by a factor of 2."}, "notes": ["The crystal is taken as perfectly ordered, and any mixing of its elements on one kind of site, as in a solid solution, would usually lower the conductivity, and greatly if their masses differ widely.", "The conductivity is a mean over directions, for the perfect lattice as it is at 0 K, whether or not that survives to this temperature.", "The force constants were fitted to the forces in 148 randomly displaced supercells, with Born charges found by perturbation theory with r²SCAN.", "The strongest bonds set the cubic forces' share, which says little of a loosely held atom.", "The carriers' medians are weighted by the heat that each mode carries, and that of the free path needn't be the product of the other two. These medians follow whichever modes still carry the heat, so more scattering can raise them.", "Branches are counted from the lowest at each wavevector.", "The phonons' mesh has 1,694 wavevectors, and a listed mode's share of the heat is that of all its equivalent wavevectors together. The modes nearest Γ also stand for the longer waves that the mesh misses, so their shares, and those of the lowest frequencies, depend on the mesh. The four-phonon rates are sampled at random, so the lifetime and share of a mode that is scattered mostly that way can be far off.", "Tunnelling between branches is in the conductivity, and is left out of the shares of the heat and of the medians.", "Wavevectors q are in the reciprocal axes of the conventional cell.", "The values leave out spin–orbit coupling.", "The remaining notes are on the crystal's structure and ground state.", "The gap in r²SCAN+rVV10 is typically 20 to 30% too narrow, by our tests.", "With spin–orbit coupling a gap in r²SCAN+rVV10 is usually too narrow, so it needn't be nearer the real one than the gap without."], "values": {"conductivity_W_per_m_K": 2.5, "conductivity_by_axis_W_per_m_K": {"a": 2.2, "b": 2.2, "c": 3.2}, "isotopically_pure_conductivity_W_per_m_K": 2.6, "conductivity_in_100_nm_grains_W_per_m_K": 1.6, "conductivity_by_axis_within_one_100_nm_grain_W_per_m_K": {"a": 1.4, "b": 1.4, "c": 2.1}, "frequency_below_which_heat_is_carried_in_100_nm_grains_cm-1": {"50%": 36, "90%": 73}, "percent_of_heat_by_the_lowest_three_branches_in_100_nm_grains": 79, "lattice_thermal_diffusivity_mm2_per_s": 1.9, "isochoric_heat_capacity_MJ_per_m3_K": 1.37, "heat_carriers": {"median_free_path_nm": 49, "median_speed_km_per_s": 1.9, "median_lifetime_ps": 25, "percent_of_heat_capacity_that_carries_half_the_heat": 1.2}, "frequency_below_which_heat_is_carried_cm-1": {"50%": 31, "90%": 66}, "percent_of_heat_by_frequency_cm-1": {"0 to 10": 6, "10 to 20": 17, "20 to 30": 22, "30 to 40": 27, "40 to 50": 11, "50 to 60": 4, "60 to 70": 4, "70 to 80": 4, "over 80": 4}, "percent_of_heat_by_branch": {"1": 39, "2": 26, "3": 21, "4": 2, "5": 2, "6": 3, "7 to 21": 8}, "modes_that_carry_the_most_heat": [{"branch": 3, "at": "q = (1/11, 0, 1/7)", "equivalent_wavevectors": 8, "frequency_cm-1": 24, "speed_km_per_s": 3.5, "lifetime_ps": 41, "percent_of_heat": 3.1}, {"branch": 1, "at": "q = (1/11, 0, 0)", "equivalent_wavevectors": 4, "frequency_cm-1": 10, "speed_km_per_s": 1.9, "lifetime_ps": 180, "percent_of_heat": 2.5}, {"branch": 3, "at": "q = (1/11, 0, 0)", "equivalent_wavevectors": 4, "frequency_cm-1": 16, "speed_km_per_s": 3.2, "lifetime_ps": 63, "percent_of_heat": 2.4}, {"branch": 1, "at": "q = (1/11, 1/11, 1/7)", "equivalent_wavevectors": 8, "frequency_cm-1": 13, "speed_km_per_s": 2.1, "lifetime_ps": 88, "percent_of_heat": 2.0}, {"branch": 1, "at": "q = (1/11, 0, 1/7)", "equivalent_wavevectors": 8, "frequency_cm-1": 9, "speed_km_per_s": 1.6, "lifetime_ps": 130, "percent_of_heat": 2.0}, {"branch": 3, "at": "q = (0, 0, 1/7)", "equivalent_wavevectors": 2, "frequency_cm-1": 13, "speed_km_per_s": 3.1, "lifetime_ps": 130, "percent_of_heat": 1.9}, {"branch": 3, "at": "q = (1/11, 1/11, 1/7)", "equivalent_wavevectors": 8, "frequency_cm-1": 30, "speed_km_per_s": 3.4, "lifetime_ps": 28, "percent_of_heat": 1.8}, {"branch": 2, "at": "q = (1/11, 0, 0)", "equivalent_wavevectors": 4, "frequency_cm-1": 12, "speed_km_per_s": 2.3, "lifetime_ps": 86, "percent_of_heat": 1.8}], "heat_capacity_weighted_anharmonic_linewidth_percent_of_frequency": 2.6, "that_linewidth_without_four_phonon_scattering_percent": 1.4, "cubic_forces_at_classical_thermal_displacements_percent_of_harmonic": 27, "four_phonon_percent_of_heat_carrying_phonons_scattering": 17, "tunnelling_percent_of_conductivity": 4}, "structure": {"cell": {"a": 6.09, "c": 11.241}, "sites": [["Zn", "4d", 0, 0.5, 0.25], ["Si", "2a", 0, 0, 0], ["Te", "8i", 0.2474, 0.2474, 0.3856]], "relaxed_in": "r²SCAN+rVV10", "starting_structure": "a calculated one, made by putting other elements into a structure from the Materials Project or the Crystallography Open Database and relaxing it with the learned potential PET-OMat"}, "ground_state": {"method": "r²SCAN+rVV10", "program": "dft", "energy_above_hull_meV_per_atom": 13, "magnetic_order": "none"}, "notes_on_the_results": {"notes": ["The conductivity would be 21% higher without four-phonon scattering, and 1% lower in the relaxation-time approximation.", "Our own correction for the longest sound waves, which phono3py's mesh samples poorly, gives 9% of the conductivity.", "The grains' walls are taken to scatter every phonon. The conductivity in grains includes 0.09 W/(m K) of tunnelling, which was calculated again with the walls' scattering added to the modes' widths. The values by axis within one grain include tunnelling.", "Tunnelling isn't calculated again for the mean values without four-phonon scattering and with one isotope of each element, but is held at 0.09 W/(m K).", "By the fitted force constants, the lowest optical mode at Γ is 60 cm⁻¹, with 77% of its kinetic energy on Te and 22% on Zn; and the lowest mode of the waves that double the cell, at q = (1/2, 1/2, 0), is 36 cm⁻¹, with 72% of its kinetic energy on Te and 24% on Zn. Under 40 cm⁻¹ the fit can be off by tens of cm⁻¹, and can hide a weak instability. A mode can be low because its atoms are heavy, so these shares needn't show which atom is held most loosely.", "A separate calculation of its harmonic spectrum, by frozen waves, found no imaginary mode at its own wavevectors."]}, "run_times": {"this_property": ["Drawing of randomly displaced supercells: 2 s on 4 vCPUs (AMD EPYC).", "r²SCAN+rVV10 single point, 114 runs: from 5 s to 24 s (both of those: 28 atoms, 12 k-points) on 16 vCPUs, summing to 21 min.", "r²SCAN+rVV10 single point, 38 runs (21 atoms): from 9 s (9 k-points) to 37 s (12 k-points) on 4 vCPUs, summing to 15 min.", "r²SCAN DFPT permittivity and Born charges with their ground state (7 atoms, 75 k-points, further k-points of its own for the field's response): 59 s on 4 vCPUs (Intel Xeon 6975P-C).", "phono3py and FourPhonon, phonon Boltzmann transport with three-phonon scattering and randomly sampled four-phonon processes, after a fit of force constants to given forces (7 atoms, 1,694 three-phonon q-points): 5.1 min on 16 vCPUs (AMD EPYC).", "Together these used 8.0 vCPU-hours."]}}